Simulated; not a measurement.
{"formula": "NbCrGaC", "space_group": "P-6m2", "property": "orbital make-up of the electronic states", "method": {"name": "r²SCAN, with Löwdin's projections of the states", "program": "our DFT code", "known_error": "In our tests on 61 crystals, our DFT code and VASP agreed within 0.05 eV on a centre and 1 point on a share nine times in ten, but another choice of orbitals often changes a share by 10 to 60% of itself, and typically moves a centre by 0.1 eV, or by 0.3 for an early metal's d and 0.7 for a metal's p."}, "notes": ["Our DFT code projects the states on free atoms' orbitals, made orthogonal by Löwdin's method, and our own script averages over energy, so counts and shares are approximate.", "A shell's centre is the mean energy of the middle 80% of its filled states, over all its element's atoms, and its marks are the means around their 10% and 90% points. Its count includes its share of the bonds, so a formally empty shell has one too.", "Energies are from the Fermi level, and states are counted down to −17 eV. A shell may have gaps between its marks, so its centre is a mean and needn't be a level. Weight in a distant band can pull a mark far out, and the centre too.", "Densities of states are of both spins, and are converged to about 5%, except beside narrow peaks and in dips. Those at the Fermi level are averaged over about 0.1 eV, so beside a steep edge they take in its tail.", "The rest of the states lies in shells that aren't named, such as most elements' outer s, or in no orbital, as between the atoms. Most metals' empty p shells aren't projected on, so their neighbours' counts and shares take in part of that weight.", "The remaining notes are on the crystal's structure and ground state.", "r²SCAN puts the magnetic metals Cr, Fe and Co too low in energy beside many of their compounds, so one that has been made can seem unstable, most of all where that element is among its competing phases.", "r²SCAN can give a metal moments that are too large, or that the real one lacks, and can choose the wrong order."], "structure": {"cell": {"a": 3.033, "c": 13.179}, "sites": [["Nb", "2g", 0, 0, 0.3317], ["Cr", "2h", "1/3", "2/3", 0.1571], ["Ga", "1a", 0, 0, 0], ["Ga", "1d", "1/3", "2/3", 0.5], ["C", "2i", "2/3", "1/3", 0.2295]], "relaxed_in": "r²SCAN", "starting_structure": "a calculated one from the Open Quantum Materials Database"}, "values": {"filled_shells": {"Nb 4d": {"electrons_per_atom": 4.1, "centre_eV": -3.14, "lower_mark_eV": null, "upper_mark_eV": -0.7}, "Cr 3d": {"electrons_per_atom": 5.0, "centre_eV": -2.58, "lower_mark_eV": -6.1, "upper_mark_eV": -0.6}, "Ga 4s": {"electrons_per_atom": 1.1, "centre_eV": -6.4, "lower_mark_eV": -9.1, "upper_mark_eV": -3.0}, "Ga 4p": {"electrons_per_atom": 2.1, "centre_eV": -3.2, "lower_mark_eV": null, "upper_mark_eV": -1.2}, "C 2p": {"electrons_per_atom": 3.2, "centre_eV": -4.61, "lower_mark_eV": -6.1, "upper_mark_eV": -2.7}}, "states_at_the_fermi_level_per_eV_per_atom": 0.4, "mean_states_per_eV_per_atom_in_ranges_from_the_fermi_level": {"−1.5 to 0 eV": 0.53, "−0.3 to 0 eV": 0.4, "0 to 0.3 eV": 0.42, "0 to 1.5 eV": 0.52}, "shares_at_the_fermi_level_percent": {"Nb 4d": 41, "Cr 3d": 41, "Ga 4p": 9, "C 2p": 6, "Ga 4s": 1, "the rest": 2}, "states_at_the_fermi_level_per_eV_per_atom_of_its_element": {"Nb 4d": 0.66, "Cr 3d": 0.65, "Ga 4s": 0.01, "Ga 4p": 0.15, "C 2p": 0.091}}, "ground_state": {"method": "r²SCAN", "program": "our DFT code", "energy_above_hull_meV_per_atom": 59, "magnetic_order": "antiferromagnetic"}, "notes_on_the_results": {"notes": ["Part of Nb 4d lies far down, among the s bands, which pull its lower mark down to −7.8 eV, so that isn't given as a value.", "Part of Ga 4p lies far down, among the s bands, which pull its lower mark down to −7.7 eV, so that isn't given as a value.", "Within 1.5 eV of the Fermi level the density of states, per eV and atom and averaged over about 0.1 eV, is highest (0.93) at −1.45 eV. It stays above half of that from −2.93 to −1.27 eV, which reaches beyond those 1.5 eV. Within 1.5 eV of the Fermi level it is lowest (0.27) at −0.40 eV."]}, "run_times": {"this_property": ["Our DFT code, r²SCAN single point with density of states (16 atoms, 507 k-points, 1,875-point k-mesh for the density of states, spin-polarised): 80 s on 16 vCPUs (Intel Xeon)."]}}